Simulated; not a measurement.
{"formula": "Mo3NiRh4", "space_group": "I4/mmm", "property": "Bader charges", "method": {"name": "r²SCAN, with Bader's analysis of the density", "program": "our DFT code", "known_error": "In our tests on over 100 crystals, our DFT code's and VASP's mean charges of an element differed by 0.01 e in the median, and by about 0.3 e at most, in perchlorates, where our DFT code's match a calculation with all the electrons."}, "notes": ["Sites are numbered by element in the order of the structure's list, and are given only where an element's atoms differ by 0.05 e or more.", "A Bader charge is not an oxidation state: in a salt it's usually smaller, and in an alloy it also counts how the atoms share the space.", "Our own script averages the atoms' charges, and gives any maximum of the density on a bond between two like atoms of a non-metal or metalloid to those atoms.", "Electrons between the atoms, as in an electride, count as an atom's unless the density has a maximum there."], "values": {"mean_charges_e": {"Mo": 0.77, "Ni": -0.07, "Rh": -0.56}, "charges_of_unlike_sites_e": {"Mo1": 0.95, "Mo2": 0.68}, "mean_basin_volumes_Å3": {"Mo": 13.2, "Ni": 11.1, "Rh": 15.2}}, "structure": {"cell": {"a": 3.832, "c": 15.154}, "sites": [["Mo", "2a", 0, 0, 0], ["Mo", "4e", 0, 0, 0.2538], ["Ni", "2b", 0, 0, 0.5], ["Rh", "8g", 0, 0.5, 0.1206]], "relaxed_in": "r²SCAN", "starting_structure": "a calculated one from the Alexandria database"}, "ground_state": {"method": "r²SCAN", "program": "our DFT code", "energy_above_hull_meV_per_atom": 45, "magnetic_order": "none"}, "run_times": {"this_property": ["Our DFT code, r²SCAN single point with Bader charges (8 atoms, 800 k-points): 43 s on 4 vCPUs (Intel Xeon)."]}}